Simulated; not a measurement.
{"formula": "Sc5Pd4Ga", "space_group": "P4/mmm", "property": "Bader charges", "method": {"name": "r²SCAN, with Bader's analysis of the density", "program": "our DFT code", "known_error": "In our tests on over 100 crystals, our DFT code's and VASP's mean charges of an element differed by 0.01 e in the median, and by about 0.3 e at most, in perchlorates, where our DFT code's match a calculation with all the electrons."}, "notes": ["Sites are numbered by element in the order of the structure's list, and are given only where an element's atoms differ by 0.05 e or more.", "A Bader charge is not an oxidation state: in a salt it's usually smaller, and in an alloy it also counts how the atoms share the space.", "Our own script averages the atoms' charges, and gives any maximum of the density on a bond between two like atoms of a non-metal or metalloid to those atoms.", "Electrons between the atoms, as in an electride, count as an atom's unless the density has a maximum there."], "values": {"mean_charges_e": {"Sc": 1.57, "Pd": -1.62, "Ga": -1.37}, "charges_of_unlike_sites_e": {"Sc1": 1.6, "Sc2": 1.6, "Sc3": 1.51}, "mean_basin_volumes_Å3": {"Sc": 11.1, "Pd": 25.1, "Ga": 24.7}}, "structure": {"cell": {"a": 3.298, "c": 16.588}, "sites": [["Sc", "1a", 0, 0, 0], ["Sc", "2g", 0, 0, 0.1989], ["Sc", "2g", 0, 0, 0.3967], ["Pd", "2h", 0.5, 0.5, 0.1001], ["Pd", "2h", 0.5, 0.5, 0.3008], ["Ga", "1d", 0.5, 0.5, 0.5]], "relaxed_in": "r²SCAN", "starting_structure": "a calculated one from the Alexandria database"}, "ground_state": {"method": "r²SCAN", "program": "our DFT code", "energy_above_hull_meV_per_atom": 2, "magnetic_order": "none"}, "run_times": {"this_property": ["Our DFT code, r²SCAN single point with Bader charges (10 atoms, 484 k-points): 29 s on 4 vCPUs (AMD EPYC)."]}}